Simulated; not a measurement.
{"material": "amorphous Zr₀.₉Al₀.₁O₁.₉₅ on GaN", "family": "amorphous insulators on GaN and silicon carbide", "design": {"channel": "GaN", "host": "Zr", "guest": "Al", "share": 0.1, "nitrogen": 0}, "what": "one cell of amorphous Zr₀.₉Al₀.₁O₁.₉₅", "formula": "Al4Zr31O68", "method": "Quenched from the melt with the learned potential PET-MAD, which also gave the vibrations, and relaxed with its cell in r²SCAN (our DFT code). The gap with vibrations is from one snapshot, so its difference from the gap at rest is noisy. A gap is at Γ. It passes over one filled level for every 20 anions, and up to as many empty ones that are spread over fewer than ten atoms. The optical permittivity is from r²SCAN in VASP.", "check_against_measurements": {"summary": "Barriers for holes were compared with 18 photoemission values from three groups, mostly of simple oxides on GaN. A change of insulator within one group's values was 0.63 eV off, against 1.03 eV for predicting no change, but among the metal oxides alone it was hardly better than predicting no change. Barriers for electrons failed the same check (1.6 eV off, no better than no change), and oxynitrides, the interface's own dipole and the other properties are unchecked.", "properties": {"barrier for holes": {"bar": "missed, with an error in a change of 0.63 eV, where 0.5 was allowed and predicting no change gives 1.03", "least_change_taken_as_resolved": "0.65 eV"}}, "failed": {"barrier for electrons": "an error in a change of 1.63 eV, against a bar of 0.50 and 1.60 for predicting no change"}}, "known_limit": "Against 12 measured cases on GaN and SiC, ten of this method's conduction edges were within about 0.8 eV, as often high as low. MgO's was about 3 eV too low, and that of an oxide of Al and Ti 1.5 eV too high. So a change in the barrier for electrons between insulators was no better than predicting none.", "caveats": ["By our own rule, a cell is partly crystallised if its cations' strongest Bragg peak is over half a perfect crystal's. Glassy ones have 0.15 to 0.4 of it, and some lie between.", "The hybrid's gaps of these glasses can miss those of real films by about 2 eV either way. Silica's is 9.9 eV against a measured 8.9 (Afanas'ev and Stesmans, 2000), and MgO's barriers on GaN are 2.3 eV for holes and 0.1 for electrons, against a measured 1.2 and 2.8 (Supardan and colleagues, 2019)."], "quench_ps": 13.8, "partly_crystallised": false, "density_g_cm3": 4.949, "optical_permittivity_zz": 4.291, "gap_ev": {"r2scan": 4.266, "hse06": 5.339, "dielectric_dependent_pbe0": 5.947, "dielectric_dependent_pbe0_with_vibrations": 5.422}, "cations": {"Al": {"anions_around": 4.75, "median_bond_angstrom": 1.832}, "Zr": {"anions_around": 6.258, "median_bond_angstrom": 2.121}}, "largest_force_left_ev_angstrom": 0.035, "structure_from_learned_potential": {"lattice_angstrom": [[11.06, 0.0, 0.0], [0.0, 11.06, 0.0], [0.0, 0.0, 11.06]], "sites_fractional": [["O", 0.2611, 0.7683, 0.4222], ["Zr", 0.2621, 0.9602, 0.2316], ["Zr", 0.6642, 0.7567, 0.5561], ["Zr", 0.0701, 0.5028, 0.9324], ["O", 0.5528, 0.7258, 0.0433], ["O", 0.003, 0.6188, 0.5476], ["O", 0.287, 0.0098, 0.5953], ["Zr", 0.9772, 0.0335, 0.7045], ["Zr", 0.4548, 0.9605, 0.5523], ["Zr", 0.0181, 0.754, 0.1627], ["O", 0.1466, 0.0171, 0.3604], ["O", 0.9408, 0.3778, 0.5408], ["Zr", 0.1577, 0.2794, 0.7783], ["Zr", 0.4801, 0.1358, 0.3225], ["O", 0.9948, 0.3765, 0.7883], ["O", 0.6404, 0.9357, 0.6229], ["O", 0.8388, 0.6614, 0.2217], ["O", 0.3753, 0.5758, 0.5903], ["Zr", 0.6337, 0.685, 0.21], ["O", 0.4516, 0.4799, 0.3366], ["Zr", 0.5443, 0.4571, 0.973], ["Al", 0.2797, 0.0286, 0.7589], ["O", 0.7278, 0.2714, 0.4435], ["O", 0.1176, 0.1466, 0.652], ["O", 0.6431, 0.865, 0.894], ["O", 0.8121, 0.4745, 0.3596], ["O", 0.3919, 0.8993, 0.0839], ["Zr", 0.9124, 0.2959, 0.3787], ["O", 0.5562, 0.4158, 0.5435], ["Zr", 0.5721, 0.9264, 0.0721], ["O", 0.0296, 0.9158, 0.5482], ["O", 0.7572, 0.1239, 0.738], ["Zr", 0.8477, 0.2779, 0.8718], ["O", 0.7873, 0.3105, 0.2098], ["O", 0.4157, 0.708, 0.8767], ["O", 0.4923, 0.7893, 0.5014], ["O", 0.5932, 0.0838, 0.9672], ["Zr", 0.3108, 0.6073, 0.7632], ["O", 0.2017, 0.7902, 0.1673], ["O", 0.2045, 0.4677, 0.7922], ["O", 0.829, 0.1474, 0.0281], ["O", 0.0133, 0.5874, 0.0882], ["Zr", 0.723, 0.118, 0.5406], ["O", 0.9192, 0.8753, 0.768], ["O", 0.671, 0.3218, 0.9541], ["O", 0.2371, 0.4924, 0.4106], ["Al", 0.4106, 0.4034, 0.1928], ["O", 0.3474, 0.2393, 0.4138], ["O", 0.661, 0.5082, 0.1469], ["Al", 0.5811, 0.7161, 0.8768], ["O", 0.9377, 0.1292, 0.2772], ["O", 0.0083, 0.8613, 0.0113], ["Zr", 0.3625, 0.4004, 0.5151], ["O", 0.1879, 0.7278, 0.6958], ["O", 0.1463, 0.9484, 0.7946], ["O", 0.7472, 0.0128, 0.4043], ["O", 0.9034, 0.407, 0.9929], ["O", 0.4422, 0.3071, 0.0501], ["O", 0.987, 0.1555, 0.8443], ["Zr", 0.6367, 0.4214, 0.3714], ["O", 0.1973, 0.6604, 0.9416], ["O", 0.5451, 0.3022, 0.2517], ["O", 0.9835, 0.6158, 0.8144], ["O", 0.353, 0.1181, 0.1891], ["O", 0.2755, 0.1548, 0.8626], ["Zr", 0.353, 0.7129, 0.0616], ["Zr", 0.9217, 0.9682, 0.3951], ["Zr", 0.1182, 0.762, 0.526], ["Zr", 0.3962, 0.657, 0.4063], ["O", 0.1033, 0.2708, 0.4017], ["O", 0.6332, 0.6341, 0.3946], ["Zr", 0.8595, 0.4788, 0.1571], ["Zr", 0.9661, 0.0537, 0.1109], ["O", 0.4426, 0.9956, 0.752], ["Zr", 0.9178, 0.497, 0.6661], ["O", 0.9105, 0.1109, 0.5344], ["Zr", 0.6184, 0.0149, 0.803], ["O", 0.7658, 0.5923, 0.5898], ["O", 0.0071, 0.4204, 0.2623], ["Zr", 0.0585, 0.7932, 0.8461], ["O", 0.1528, 0.3301, 0.9699], ["O", 0.3955, 0.9774, 0.3687], ["Zr", 0.2009, 0.1444, 0.4856], ["O", 0.4695, 0.4639, 0.8025], ["O", 0.5353, 0.1173, 0.5053], ["O", 0.2582, 0.3525, 0.1958], ["O", 0.6581, 0.5732, 0.8879], ["O", 0.5913, 0.6925, 0.7111], ["O", 0.7663, 0.3988, 0.7399], ["Zr", 0.6225, 0.5036, 0.7017], ["O", 0.681, 0.8528, 0.1906], ["O", 0.023, 0.7448, 0.354], ["O", 0.1468, 0.0766, 0.1036], ["Zr", 0.667, 0.2165, 0.1051], ["Zr", 0.8763, 0.6427, 0.4121], ["Al", 0.1577, 0.3935, 0.3124], ["O", 0.5991, 0.0723, 0.1973], ["O", 0.9291, 0.9116, 0.2169], ["O", 0.4076, 0.5308, 0.085], ["O", 0.2751, 0.3009, 0.6311], ["O", 0.8163, 0.8042, 0.4655], ["O", 0.4425, 0.713, 0.2422], ["Zr", 0.2726, 0.2166, 0.0477]]}, "structure_after_r2scan": {"lattice_angstrom": [[10.956, -0.115, -0.189], [-0.115, 11.208, -0.247], [-0.189, -0.247, 11.004]], "sites_fractional": [["O", 0.2616, 0.7678, 0.4337], ["Zr", 0.2674, 0.9676, 0.2213], ["Zr", 0.6674, 0.7597, 0.5663], ["Zr", 0.0703, 0.5021, 0.9338], ["O", 0.5566, 0.7268, 0.0484], ["O", 0.9992, 0.6217, 0.5494], ["O", 0.2866, 0.004, 0.5781], ["Zr", 0.9889, 0.021, 0.7035], ["Zr", 0.4551, 0.9562, 0.5438], ["Zr", 0.0184, 0.7549, 0.1683], ["O", 0.1606, 0.0252, 0.3504], ["O", 0.9455, 0.3726, 0.5377], ["Zr", 0.1571, 0.2837, 0.7766], ["Zr", 0.4933, 0.1369, 0.3269], ["O", 0.9931, 0.3766, 0.7861], ["O", 0.6385, 0.9341, 0.6315], ["O", 0.8347, 0.6605, 0.2195], ["O", 0.3809, 0.5767, 0.591], ["Zr", 0.6345, 0.6847, 0.2138], ["O", 0.4548, 0.48, 0.3372], ["Zr", 0.5438, 0.4543, 0.9703], ["Al", 0.272, 0.0369, 0.7433], ["O", 0.727, 0.2728, 0.4387], ["O", 0.136, 0.1332, 0.6583], ["O", 0.6418, 0.8689, 0.9028], ["O", 0.8174, 0.4738, 0.3577], ["O", 0.3962, 0.8939, 0.0849], ["Zr", 0.9134, 0.2991, 0.3679], ["O", 0.5578, 0.4145, 0.5445], ["Zr", 0.577, 0.9257, 0.0802], ["O", 0.0298, 0.9218, 0.5351], ["O", 0.7254, 0.1447, 0.749], ["Zr", 0.8419, 0.2775, 0.8629], ["O", 0.7925, 0.3107, 0.201], ["O", 0.4176, 0.7057, 0.8786], ["O", 0.4983, 0.7835, 0.4981], ["O", 0.5769, 0.0818, 0.9745], ["Zr", 0.3089, 0.6077, 0.7602], ["O", 0.2034, 0.7928, 0.1698], ["O", 0.2014, 0.4702, 0.79], ["O", 0.8263, 0.1368, 0.0273], ["O", 0.0133, 0.5889, 0.0903], ["Zr", 0.7178, 0.1386, 0.5542], ["O", 0.9237, 0.865, 0.7595], ["O", 0.6702, 0.3203, 0.9496], ["O", 0.2411, 0.4928, 0.4074], ["Al", 0.4166, 0.4032, 0.1896], ["O", 0.3537, 0.2376, 0.4134], ["O", 0.6578, 0.5049, 0.1446], ["Al", 0.5844, 0.7172, 0.883], ["O", 0.9246, 0.1243, 0.2863], ["O", 0.0065, 0.8602, 0.014], ["Zr", 0.3651, 0.4008, 0.5145], ["O", 0.1861, 0.7252, 0.6982], ["O", 0.1497, 0.9447, 0.7911], ["O", 0.7243, 0.0191, 0.4176], ["O", 0.9052, 0.4056, 0.9904], ["O", 0.4483, 0.3063, 0.0487], ["O", 0.9795, 0.1578, 0.8302], ["Zr", 0.6386, 0.4256, 0.3766], ["O", 0.1981, 0.661, 0.9441], ["O", 0.5479, 0.3019, 0.2534], ["O", 0.9837, 0.6143, 0.8168], ["O", 0.3639, 0.1203, 0.1826], ["O", 0.2761, 0.1594, 0.8592], ["Zr", 0.3541, 0.7096, 0.0641], ["Zr", 0.8938, 0.972, 0.4001], ["Zr", 0.1149, 0.7672, 0.5275], ["Zr", 0.3879, 0.6525, 0.4067], ["O", 0.1058, 0.2698, 0.3925], ["O", 0.6484, 0.6312, 0.3957], ["Zr", 0.8588, 0.4786, 0.1531], ["Zr", 0.9602, 0.0482, 0.1158], ["O", 0.4343, 0.9964, 0.7459], ["Zr", 0.9208, 0.4966, 0.6619], ["O", 0.9002, 0.1038, 0.555], ["Zr", 0.6073, 0.0157, 0.8086], ["O", 0.7668, 0.592, 0.5938], ["O", 0.0098, 0.4184, 0.2561], ["Zr", 0.0605, 0.7897, 0.8486], ["O", 0.1586, 0.3344, 0.9659], ["O", 0.41, 0.9752, 0.3566], ["Zr", 0.2047, 0.1496, 0.4826], ["O", 0.47, 0.4622, 0.7965], ["O", 0.5305, 0.1198, 0.5175], ["O", 0.2629, 0.3491, 0.1936], ["O", 0.6596, 0.5749, 0.8929], ["O", 0.5971, 0.6949, 0.7181], ["O", 0.767, 0.4007, 0.7347], ["Zr", 0.626, 0.5093, 0.7061], ["O", 0.6773, 0.8537, 0.2103], ["O", 0.0253, 0.7306, 0.3546], ["O", 0.1413, 0.0829, 0.0992], ["Zr", 0.6603, 0.2175, 0.0996], ["Zr", 0.8697, 0.6446, 0.4123], ["Al", 0.1602, 0.3901, 0.3066], ["O", 0.6112, 0.0769, 0.2012], ["O", 0.9288, 0.9089, 0.2245], ["O", 0.4076, 0.5268, 0.0807], ["O", 0.2661, 0.3076, 0.6226], ["O", 0.8149, 0.8081, 0.4699], ["O", 0.4404, 0.7049, 0.2459], ["Zr", 0.272, 0.2146, 0.0449]]}, "run_times": ["r²SCAN and HSE06 on the channel's crystal in our DFT code (4 atoms): 11 s on 16 vCPUs (Intel Xeon).", "melt, quench and vibrations of the glass with PET-MAD, 6 runs (103 atoms): 2,084 to 2,220 s each on 4 vCPUs (AMD EPYC).", "r²SCAN relaxation of the glass in our DFT code, 6 runs (103 atoms): 127 to 911 s each on 16 vCPUs (AMD EPYC, Intel Xeon).", "levels of the glass in our DFT code, once with HSE06 and twice with dielectric-dependent PBE0, 6 runs (103 atoms): 203 to 425 s each on 16 vCPUs (AMD EPYC, Intel Xeon).", "melt and quench of the insulator on the channel with PET-MAD, 10 runs (286 atoms): 629 to 1,552 s each on 16 vCPUs (AMD EPYC, Intel Xeon).", "r²SCAN relaxation of the stack in our DFT code, 10 runs (376 atoms): 419 to 1,064 s each on 16 vCPUs (AMD EPYC, Intel Xeon)."]}